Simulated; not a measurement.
{"material": "amorphous SiO₂/largely crystalline HfO₂ with an oxide layer of 50% La and 50% Lu, at 3.6×10¹⁴ cations/cm²", "family": "thinner and thicker dipole layers between amorphous silica and largely crystalline hafnia", "design": {"dopant": "Lu", "codopant": "La", "share": 50, "cations": 4}, "added_cations_1e14_per_cm2": {"La": 1.81, "Lu": 1.81}, "method": "Learned potentials made this structure. NEP89 quenched the two films, and PET-MAD relaxed them, and then, with every mass set to 25 u, melted the middle of the stack at 5000 K, held it at 3200 K for 4.5 ps, cooled it to 1400 K in 9 ps and then to 100 K, and relaxed it. r²SCAN at 500 eV (PAW, Γ point, dipole correction) then relaxed it for up to 12 steps, towards 0.12 eV/Å. Atoms tagged 0 stayed where the potentials put them, and those tagged 2 moved as one body. The undoped stacks' and crystalline oxides' values were calculated beforehand in the DFT code, with the same PAW files. A threshold shift is the vacuum step of a blank, which is the same stack with a layer of HfO₂, less this stack's. The blank's layer has as many cations as this one. What HSE06 adds to the blank is taken from a blank with eight. No cell was tested for whether bonds still join the silica to the hafnia.", "check_against_measurements": "At this dose the method failed its check. With La, Al and Y, mean shifts from the blank were 0.165 V off, where predicting no shift gives 0.166, though the three came out in the measured order. From the stack with no layer, which wasn't the check's zero, they were 0.05 V off. The measured values were interpolated or scaled from other doses, and the other elements and quantities are unchecked at this one. Measured with La alone, in other stacks: −55 mV for each 10¹⁴/cm² (Suarez-Segovia et al., IEEE Electron Device Letters), and −0.35 V from a cap of unknown dose (Sato et al., VLSI Symposium 2008). No measured shift was compared for Lu.", "limits": "There is no silicon channel, gate metal or fixed charge, and the layer was put at the interface by hand. The potentials have no explicit long-range electrostatics. PET-MAD's energies favour large dipoles more than r²SCAN's do, so it probably exaggerates differences between layers. The slab's free faces can set its gap. The melt's height is fixed by an assumed volume for each oxide, which the added thickness mostly repeats.", "note": "This is one small glass. Its step scatters from glass to glass by 0.6 to 1.2 V, depending on the layer, so only the mean of many is a prediction. A state's shares are as the DFT code divides it among the atoms, and another division would give other shares.", "zero_of_the_shifts": "The blank only adds HfO₂ to HfO₂, which should shift nothing, yet its vacuum step lies 0.21 ± 0.05 V from that of the stack with no layer, for an unknown cause. So the zero of these shifts is unsure by about that much, and those from the blank were mostly more negative than the measured ones.", "threshold_shift_of_all_cells_V": {"mean": -0.319, "standard_error": 0.07, "cells": 128, "mean_from_the_stack_with_no_layer": -0.106}, "r2SCAN": {"vacuum_step_hafnia_less_silica_eV": -0.607, "slab_gap_eV": 4.068, "highest_filled_state_shares": {"O": 0.94, "Si": 0.0, "Hf": 0.04, "Lu": 0.02, "La": 0.0}, "lowest_empty_state_shares": {"O": 0.49, "Si": 0.05, "Hf": 0.23, "Lu": 0.03, "La": 0.2}, "threshold_shift_V": -0.053, "largest_force_left_eV_per_angstrom": 0.09, "dopants": {"La": {"effective_coordination_number": 3.96, "oxygen_bond_angstrom": 2.369, "share_of_its_oxygens_on_Si": 0.33, "share_of_its_oxygens_on_Hf": 0.78}, "Lu": {"effective_coordination_number": 5.62, "oxygen_bond_angstrom": 2.225, "share_of_its_oxygens_on_Si": 0.27, "share_of_its_oxygens_on_Hf": 0.82}}, "Si_O_Si_bridges": 45, "oxygens_on_one_Si": 6, "O_O_bonds": 0}, "structure_from_the_learned_potentials": {"cell_angstrom": [10.5, 10.5, 28.0], "elements": "O O Si O O Si O O O O Si Si O Si O O Si Si Si O Si O O O Si Si O O O O Si Si O O O O Si O O O O O Si O Si Si O Si O O O O Si O O O O O O O O Si O Si Si Si O O Si O O O O O Hf O O O O O O Hf Hf Hf Hf O Hf Hf O O O O O O O Hf O Hf O O O O O O Hf O Hf Hf O O Hf O Hf O O O O O Hf Hf Hf O O Hf O O O Hf O O O Hf Hf O O Hf O O O O Hf Hf O O Lu O O Lu O La O O La O", "tags": "1001110011011110011100101001010001101000000101000011000101100111111101012112212121111221111122222121122112221122212211111111222211122122121122221111111111", "positions_angstrom": [[9.242, 6.93, 11.369], [4.109, 6.675, 7.409], [1.584, 4.051, 7.932], [8.954, 9.548, 12.064], [6.795, 6.105, 11.191], [1.56, 4.212, 11.118], [2.352, 7.379, 5.656], [8.678, 5.124, 7.55], [3.606, 2.161, 9.856], [8.808, 3.467, 9.643], [1.629, 8.667, 6.377], [8.158, 5.936, 12.029], [4.16, 0.483, 16.294], [1.567, 8.926, 9.546], [6.46, 10.378, 12.202], [1.655, 8.47, 8.003], [7.398, 9.168, 8.466], [4.072, 7.451, 14.567], [7.856, 0.012, 11.381], [5.33, 3.946, 10.822], [3.836, 0.393, 6.234], [2.869, 3.189, 7.464], [3.252, 7.261, 13.098], [0.127, 3.354, 7.768], [2.883, 6.859, 11.556], [7.943, 5.652, 6.186], [7.91, 9.407, 5.366], [0.028, 8.841, 10.043], [6.96, 10.434, 7.545], [2.492, 7.996, 10.486], [5.672, 6.67, 7.829], [6.789, 10.482, 5.925], [5.194, 10.15, 5.684], [2.117, 10.461, 9.614], [3.587, 10.403, 12.903], [5.534, 3.272, 6.591], [9.982, 8.398, 11.519], [0.074, 8.82, 5.889], [6.182, 8.06, 8.525], [6.534, 6.389, 6.498], [7.602, 4.289, 5.313], [2.514, 9.981, 5.982], [3.943, 3.288, 6.235], [4.632, 10.376, 10.404], [9.007, 8.393, 6.091], [4.855, 0.271, 12.01], [3.984, 0.674, 7.84], [2.973, 6.073, 6.403], [8.116, 2.613, 7.216], [3.692, 1.853, 5.48], [2.805, 3.445, 11.849], [1.708, 4.307, 9.531], [9.042, 3.619, 8.064], [3.614, 4.779, 5.581], [7.008, 1.477, 5.28], [4.204, 6.23, 10.833], [8.846, 6.849, 5.538], [1.671, 5.731, 11.672], [8.004, 6.211, 13.597], [8.65, 8.45, 7.69], [5.913, 5.393, 8.797], [3.594, 0.613, 9.397], [8.509, 1.578, 11.455], [9.127, 3.067, 11.159], [4.189, 2.886, 11.168], [5.552, 5.466, 10.399], [0.723, 8.353, 12.495], [8.486, 4.274, 12.08], [7.038, 2.917, 6.05], [7.695, 9.883, 9.885], [1.665, 5.462, 7.154], [4.948, 1.905, 12.158], [0.48, 5.922, 22.713], [6.184, 1.024, 17.779], [5.248, 5.516, 17.248], [8.12, 7.663, 20.705], [5.4, 0.668, 20.9], [10.041, 2.489, 14.945], [8.164, 2.412, 22.659], [2.168, 6.183, 17.432], [0.474, 2.422, 22.719], [5.363, 9.592, 17.381], [3.104, 7.427, 18.522], [2.381, 4.618, 15.727], [7.456, 7.51, 15.147], [0.473, 9.425, 22.72], [6.872, 4.163, 22.286], [7.802, 7.736, 18.633], [3.049, 8.472, 15.337], [9.33, 8.458, 14.816], [7.193, 8.989, 16.625], [9.336, 5.913, 19.1], [8.12, 4.161, 20.701], [8.164, 9.408, 22.665], [5.399, 4.168, 20.896], [1.622, 7.673, 22.291], [0.15, 0.67, 20.902], [2.287, 10.117, 16.739], [2.87, 7.679, 20.704], [2.508, 2.931, 14.685], [8.974, 2.398, 18.932], [8.12, 0.66, 20.707], [5.399, 7.671, 20.898], [9.032, 4.209, 16.925], [5.192, 2.313, 16.516], [0.147, 7.673, 20.904], [4.284, 2.418, 21.186], [6.87, 7.663, 22.289], [6.805, 5.806, 15.928], [8.974, 0.689, 16.895], [1.62, 0.673, 22.294], [8.169, 5.907, 22.66], [9.535, 2.417, 21.188], [0.904, 10.121, 15.175], [5.723, 2.416, 22.713], [2.916, 9.424, 22.664], [4.004, 3.907, 16.839], [1.086, 3.917, 17.093], [7.97, 4.325, 18.623], [9.727, 9.324, 16.571], [10.309, 2.399, 16.89], [0.985, 8.591, 17.301], [5.601, 7.96, 14.442], [7.935, 0.562, 18.629], [2.871, 4.171, 20.7], [2.921, 5.923, 22.655], [2.918, 2.426, 22.662], [9.537, 5.917, 21.187], [6.31, 3.666, 17.728], [0.856, 5.905, 15.131], [4.226, 5.914, 19.103], [9.533, 9.42, 21.191], [6.869, 0.663, 22.291], [6.512, 9.342, 19.051], [5.727, 5.916, 22.71], [4.288, 5.92, 21.182], [4.831, 7.593, 17.329], [0.149, 4.168, 20.902], [8.95, 7.357, 16.985], [1.265, 1.113, 17.386], [1.625, 4.17, 22.289], [4.283, 9.42, 21.189], [5.722, 9.416, 22.717], [2.87, 0.677, 20.707], [1.052, 7.937, 14.448], [6.296, 2.634, 15.013], [0.254, 3.239, 11.502], [0.077, 5.894, 17.25], [6.784, 6.022, 18.624], [8.083, 3.904, 14.741], [3.51, 9.47, 18.412], [9.162, 9.394, 18.871], [1.652, 1.318, 13.617], [4.0, 5.97, 15.288]]}, "structure_after_r2SCAN": {"cell_angstrom": [10.5, 10.5, 28.0], "elements": "O O Si O O Si O O O O Si Si O Si O O Si Si Si O Si O O O Si Si O O O O Si Si O O O O Si O O O O O Si O Si Si O Si O O O O Si O O O O O O O O Si O Si Si Si O O Si O O O O O Hf O O O O O O Hf Hf Hf Hf O Hf Hf O O O O O O O Hf O Hf O O O O O O Hf O Hf Hf O O Hf O Hf O O O O O Hf Hf Hf O O Hf O O O Hf O O O Hf Hf O O Hf O O O O Hf Hf O O Lu O O Lu O La O O La O", "tags": "1001110011011110011100101001010001101000000101000011000101100111111101012112212121111221111122222121122112221122212211111111222211122122121122221111111111", "positions_angstrom": [[9.378, 6.757, 11.574], [4.109, 6.675, 7.409], [1.584, 4.051, 7.932], [9.02, 9.4, 12.085], [6.953, 5.902, 11.161], [1.652, 4.157, 11.096], [2.352, 7.379, 5.656], [8.678, 5.124, 7.55], [3.561, 2.069, 9.911], [8.818, 3.387, 9.628], [1.629, 8.667, 6.377], [8.262, 5.692, 12.077], [4.258, -0.142, 16.404], [1.647, 8.797, 9.585], [6.566, 10.318, 12.18], [1.655, 8.47, 8.003], [7.398, 9.168, 8.466], [4.187, 6.955, 14.631], [7.967, -0.101, 11.382], [5.444, 3.77, 10.743], [3.836, 0.393, 6.234], [2.869, 3.189, 7.464], [3.337, 7.01, 13.137], [0.127, 3.354, 7.768], [2.994, 6.714, 11.565], [7.943, 5.652, 6.186], [7.91, 9.407, 5.366], [0.132, 8.635, 10.136], [6.96, 10.434, 7.545], [2.62, 7.869, 10.491], [5.672, 6.67, 7.829], [6.789, 10.482, 5.925], [5.194, 10.15, 5.684], [2.189, 10.335, 9.683], [3.746, 10.102, 12.856], [5.534, 3.272, 6.591], [10.088, 8.249, 11.632], [0.074, 8.82, 5.889], [6.182, 8.06, 8.525], [6.534, 6.389, 6.498], [7.602, 4.289, 5.313], [2.514, 9.981, 5.982], [3.943, 3.288, 6.235], [4.748, 10.331, 10.349], [9.007, 8.393, 6.091], [4.954, 0.144, 11.981], [3.984, 0.674, 7.84], [2.973, 6.073, 6.403], [8.116, 2.613, 7.216], [3.692, 1.853, 5.48], [2.953, 3.533, 11.83], [1.776, 4.324, 9.51], [9.042, 3.619, 8.064], [3.614, 4.779, 5.581], [7.008, 1.477, 5.28], [4.323, 6.082, 10.881], [8.846, 6.849, 5.538], [1.688, 5.688, 11.66], [8.005, 5.788, 13.641], [8.65, 8.45, 7.69], [5.913, 5.393, 8.797], [3.634, 0.542, 9.409], [8.686, 1.428, 11.415], [9.267, 2.92, 11.094], [4.241, 2.798, 11.179], [5.654, 5.319, 10.403], [0.83, 8.356, 12.624], [8.628, 4.054, 12.072], [7.038, 2.917, 6.05], [7.786, 9.822, 9.876], [1.665, 5.462, 7.154], [4.93, 1.774, 12.176], [0.578, 5.189, 22.723], [6.338, 0.341, 17.79], [5.344, 4.839, 17.274], [8.218, 6.93, 20.715], [5.498, -0.065, 20.91], [10.072, 1.792, 14.945], [8.262, 1.678, 22.669], [2.325, 5.473, 17.38], [0.572, 1.689, 22.728], [5.475, 8.924, 17.437], [3.193, 6.739, 18.519], [2.497, 3.992, 15.599], [7.586, 6.911, 15.278], [0.571, 8.692, 22.73], [6.97, 3.43, 22.296], [7.884, 7.038, 18.672], [3.152, 7.905, 15.471], [9.482, 7.817, 14.896], [7.358, 8.355, 16.764], [9.468, 5.162, 19.1], [8.218, 3.427, 20.711], [8.262, 8.675, 22.675], [5.497, 3.435, 20.906], [1.72, 6.94, 22.301], [0.247, -0.063, 20.912], [2.421, 9.512, 16.927], [2.968, 6.946, 20.714], [2.484, 2.359, 14.488], [9.072, 1.694, 18.932], [8.218, -0.074, 20.716], [5.497, 6.938, 20.908], [9.126, 3.508, 16.914], [5.367, 1.651, 16.521], [0.245, 6.939, 20.914], [4.382, 1.685, 21.196], [6.968, 6.93, 22.299], [6.906, 5.157, 15.953], [9.164, -0.035, 16.955], [1.718, -0.06, 22.304], [8.267, 5.174, 22.67], [9.633, 1.684, 21.198], [1.019, 9.441, 15.372], [5.821, 1.683, 22.723], [3.013, 8.691, 22.674], [4.15, 3.254, 16.652], [1.201, 3.246, 16.949], [8.082, 3.625, 18.64], [9.912, 8.615, 16.698], [10.393, 1.735, 16.884], [1.18, 7.916, 17.51], [5.717, 7.478, 14.6], [8.061, -0.16, 18.645], [2.969, 3.438, 20.71], [3.018, 5.19, 22.665], [3.016, 1.693, 22.672], [9.635, 5.184, 21.197], [6.377, 2.992, 17.771], [0.951, 5.323, 15.089], [4.304, 5.198, 19.098], [9.631, 8.686, 21.201], [6.967, -0.07, 22.301], [6.61, 8.644, 19.108], [5.825, 5.183, 22.72], [4.385, 5.186, 21.192], [4.952, 6.911, 17.364], [0.247, 3.434, 20.912], [9.063, 6.647, 17.015], [1.402, 0.531, 17.486], [1.723, 3.437, 22.299], [4.381, 8.687, 21.199], [5.82, 8.683, 22.727], [2.968, -0.056, 20.717], [1.193, 7.369, 14.44], [6.51, 1.939, 15.039], [0.381, 3.125, 11.374], [0.214, 5.187, 17.237], [6.895, 5.315, 18.652], [8.196, 3.324, 14.704], [3.684, 8.788, 18.536], [9.282, 8.658, 18.917], [1.65, 0.566, 13.66], [4.066, 5.41, 15.153]]}, "run_times": ["melt and quench of 2 cells with the learned potential PET-MAD, 64 runs (154 atoms): 2,233 to 4,545 s each on 4 vCPUs (AMD EPYC, Intel Xeon).", "r²SCAN relaxation, 128 runs (154 atoms): 103 to 852 s each on 16 vCPUs (AMD EPYC, Intel Xeon).", "HSE06 single point, 4 runs (154 atoms): 422 to 694 s each on 16 vCPUs (AMD EPYC)."]}